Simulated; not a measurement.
{"formula": "Fe2RhPd", "space_group": "P4/mmm", "property": "relaxed structure and formation energy", "method": {"name": "r²SCAN", "program": "dft", "known_error": "On magnetic metals in our tests, it missed measured formation enthalpies by 0.08 eV per atom and volumes by 2% on average. Its competing phases and elements may have used any of our builds. Put on one zero, their energies agreed within 0.13 meV per atom in nine of ten, but about one magnetic run in fifty ended in another state."}, "notes": ["A learned potential took the relaxation's first steps, and DFT finished it. No distortion of lower symmetry was looked for, except any that an order of spins or orbitals brings, so the crystal may be unstable against one.", "The hull is built from a list of measured and predicted phases of these elements, in the same method. Most of those were relaxed by a learned potential and then loosely by DFT, which in a few left the potential's cell as it was.", "In our tests the cohesive energies of 22 transition metals missed by 0.4 eV per atom on average, and a compound carries its elements' errors in proportion.", "The states at the Fermi level are averaged over about 0.1 eV.", "The formation energy is relative to ferromagnetic bcc Fe, fcc Rh and fcc Pd (ferromagnetic in r²SCAN, unlike the real metal; the moments lower that metal by about 10 meV per Pd atom).", "Our list of phases has no other structure of this formula, so none was compared.", "r²SCAN puts the magnetic metals Cr, Fe and Co too low in energy beside many of their compounds, so one that has been made can seem unstable, most of all where that element is among its competing phases. In our tests, the formation energies of CoSb, Co₂P, Zr₂Co, HfCo₂, FeGe, FeSi and Cr₃Si lay about 0.1 to 0.2 eV per atom above measured ones, but those of Pt's alloys with Cr or Fe (CrPt₃, FePt, FePt₃ and Fe₃Pt) lay about as far below.", "The calculation leaves out spin–orbit coupling, which is strong on Rh, and can change or remove the moments, and with them the order and any gap.", "r²SCAN can give a metal moments that are too large, or that the real one lacks, and can choose the wrong order."], "caution": "Some of these results are doubtful; see the notes after them.", "structure": {"cell": {"a": 2.829, "c": 6.84}, "sites": [["Fe", "2g", 0, 0, 0.2402], ["Rh", "1c", 0.5, 0.5, 0], ["Pd", "1d", 0.5, 0.5, 0.5]], "relaxed_in": "r²SCAN", "before_relaxation": {"source": "a calculated one from the Alexandria database", "space_group": "P4/mmm", "cell": {"a": 2.733, "c": 7.318}, "sites": [["Fe", "2g", 0, 0, 0.244], ["Rh", "1c", 0.5, 0.5, 0], ["Pd", "1d", 0.5, 0.5, 0.5]]}}, "values": {"formation_energy_eV_per_atom": -0.134, "energy_above_hull_meV_per_atom": 63, "cohesive_energy_eV_per_atom": 4.85, "band_gap_eV": 0.0, "states_at_fermi_level_per_eV_per_atom": 0.52, "unenhanced_sommerfeld_coefficient_mJ_per_K2_per_mol_of_atoms": 1.23, "density_g_per_cm3": 9.74, "volume_Å3_per_atom": 13.69, "magnetic_order": "ferromagnetic", "kind_of_order_is_decided_in_this_method": false, "net_moment_μB_per_formula_unit": 7.9, "dimensions_of_bonding": 3, "is_polar": false, "nearest_neighbours_Å": {"Fe–Rh": 2.59, "Fe–Pd": 2.68}, "neighbours": {"Fe": "4 Rh at 2.59 Å, 4 Pd at 2.68 Å and 4 Fe at 2.83 Å [cuboctahedron]", "Rh": "8 Fe at 2.59 Å and 4 Rh at 2.83 Å [cuboctahedron]", "Pd": "8 Fe at 2.68 Å and 4 Pd at 2.83 Å [cuboctahedron]"}, "shortest_distances_of_other_pairs_Å": {"Rh–Pd": 3.42}, "lowest_mixture_of_other_formulas": [{"formula": "FePd2", "space_group": "I4/mmm", "share_of_atoms": 0.375, "formation_energy_eV_per_atom": -0.161, "structure_is_from": "Alexandria"}, {"formula": "Fe5Rh3", "space_group": "Cmmm", "share_of_atoms": 0.375, "formation_energy_eV_per_atom": -0.212, "structure_is_from": "Alexandria"}, {"formula": "Fe9Rh7", "space_group": "Pm-3m", "share_of_atoms": 0.25, "formation_energy_eV_per_atom": -0.226, "structure_is_by_analogy": true}], "energy_above_that_mixture_meV_per_atom": 63}, "notes_on_the_results": {"notes": ["The magnetic order is undecided, since the lowest states are too close to rank with confidence."]}, "run_times": {"relaxation_and_ground_state": ["The learned potential PET-OMat, first guess at the structure, which DFT may not use (4 atoms): 7 s on 4 vCPUs (AMD EPYC).", "r²SCAN single point, 17 runs: from 6 s (4 atoms, 588 k-points, light settings) to 20 s (8 atoms, 400 k-points, spin-polarised, light settings) on 4 vCPUs (AMD EPYC), summing to 3.4 min.", "r²SCAN single point, 2 runs (8 atoms, spin-polarised): 10 s (840 k-points) and 17 s (1,944 k-points) on 16 vCPUs (AMD EPYC).", "r²SCAN relaxation, 2 runs (4 atoms, spin-polarised): 17 s (648 k-points, 5 steps) and 21 s (726 k-points, 8 steps) on 4 vCPUs (AMD EPYC).", "r²SCAN relaxation, 3 runs (spin-polarised): from 13 s (8 atoms, 384 k-points, 6 steps) to 31 s (4 atoms, 3,888 k-points, 6 steps) on 16 vCPUs (AMD EPYC), summing to 62 s.", "r²SCAN single point (8 atoms, 294 k-points, spin-polarised, light settings): 26 s on 4 vCPUs (AMD EPYC).", "r²SCAN single point with band energies (4 atoms, 3,888 k-points, bands at 337 k-points, spin-polarised): 14 s on 16 vCPUs (AMD EPYC).", "Together these used 46 vCPU-minutes."]}}